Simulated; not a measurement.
{"formula": "ZrAgAu6", "space_group": "C2/m", "property": "relaxed structure and formation energy", "method": {"name": "r²SCAN", "program": "our DFT code", "known_error": "On alloys and other crystals with few anions or none in our tests, it missed measured formation enthalpies by 0.05 eV per atom and volumes by 1.5% on average. Its competing phases and elements may have used any of our builds. Put on one zero, their energies agreed within 0.13 meV per atom in nine of ten, but about one magnetic run in fifty ended in another state."}, "notes": ["A learned potential took the relaxation's first steps, and DFT finished it. No distortion of lower symmetry was looked for, except any that an order of spins or orbitals brings, so the crystal may be unstable against one.", "The values with spin–orbit coupling rest on a further run, with no atom moved. All the others leave it out. In our tests on six compounds, our DFT code and VASP differed by 0.01 eV per atom on average in the coupling's effect on the formation energy.", "The hull is built from a list of measured and predicted phases of these elements, in the same method. Most of those were relaxed by a learned potential and then loosely by DFT, which in a few left the potential's cell as it was.", "In our tests the cohesive energies of 22 transition metals missed by 0.4 eV per atom on average, and a compound carries its elements' errors in proportion.", "The states at the Fermi level are averaged over about 0.1 eV.", "A label such as Au1 counts that element's sites, in the structure's order.", "The formation energy is relative to ω-Zr (lower in r²SCAN than its usual form), fcc Ag and fcc Au.", "Our list of phases has no other structure of this formula, so none was compared."], "values": {"formation_energy_eV_per_atom": -0.285, "energy_above_hull_meV_per_atom": 30, "cohesive_energy_eV_per_atom": 3.92, "band_gap_eV": 0.0, "states_at_fermi_level_per_eV_per_atom": 0.38, "unenhanced_sommerfeld_coefficient_mJ_per_K2_per_mol_of_atoms": 0.89, "density_g_per_cm3": 16.02, "volume_Å3_per_atom": 17.89, "magnetic_order": "none", "formation_energy_with_spin_orbit_eV_per_atom": -0.296, "band_gap_with_spin_orbit_eV": 0.0, "states_at_fermi_level_with_spin_orbit_per_eV_per_atom": 0.38, "dimensions_of_bonding": 3, "is_polar": false, "nearest_neighbours_Å": {"Au–Au": 2.89, "Zr–Au": 2.91, "Ag–Au": 2.92}, "neighbours": {"Zr": "12 Au at 2.91 to 2.96 Å [cuboctahedron]", "Ag": "12 Au (8 at 2.92 and 4 at 2.98 Å) [cuboctahedron]", "Au1": "8 Au at 2.89 to 2.98 Å, 1 Zr at 2.91 Å and 3 Ag at 2.92 Å [cuboctahedron]", "Au2": "3 Zr (2 at 2.92 and 1 at 2.93 Å), 8 Au at 2.92 to 2.97 Å and 1 Ag at 2.92 Å [cuboctahedron]", "Au3": "8 Au at 2.89 to 2.98 Å, 2 Zr at 2.96 Å and 2 Ag at 2.98 Å [cuboctahedron]"}, "lowest_mixture_of_other_formulas": [{"formula": "ZrAu4", "space_group": "Pnma", "share_of_atoms": 0.625, "formation_energy_eV_per_atom": -0.464, "structure_is_from": "the Materials Project"}, {"formula": "Ag2Au3", "space_group": "P4/m", "share_of_atoms": 0.208, "formation_energy_eV_per_atom": -0.071, "structure_is_from": "OQMD"}, {"formula": "AgAu3", "space_group": "Pm-3m", "share_of_atoms": 0.167, "formation_energy_eV_per_atom": -0.06, "structure_is_from": "the Materials Project"}], "energy_above_that_mixture_meV_per_atom": 30}, "structure": {"cell": {"a": 9.182, "b": 4.178, "c": 8.432, "beta": 117.75}, "sites": [["Zr", "2a", 0, 0, 0], ["Ag", "2c", 0, 0, 0.5], ["Au", "4i", 0.2481, 0, 0.3747], ["Au", "4i", 0.2498, 0, 0.8753], ["Au", "4i", 0.4977, 0, 0.751]], "relaxed_in": "r²SCAN", "before_relaxation": {"source": "a calculated one from the Alexandria database", "space_group": "C2/m", "cell": {"a": 9.324, "b": 4.169, "c": 8.551, "beta": 117.8}, "sites": [["Zr", "2a", 0, 0, 0], ["Ag", "2c", 0, 0, 0.5], ["Au", "4i", 0.2499, 0, 0.3745], ["Au", "4i", 0.2496, 0, 0.8755], ["Au", "4i", 0.4969, 0, 0.7515]]}}, "notes_on_the_results": {"notes": ["No lower state came from starting with parallel or opposed spins."]}, "run_times": {"relaxation_and_ground_state": ["The learned potential PET-MAD, first guess at the structure, which DFT may not use (8 atoms): 15 s on 4 vCPUs (AMD EPYC).", "Our DFT code, r²SCAN single point, 7 runs (8 atoms): from 12 s (240 k-points, light settings) to 26 s (240 k-points, spin-polarised, light settings) on 4 vCPUs (AMD EPYC), summing to 2.1 min.", "Our DFT code, r²SCAN single point, 5 runs: from 11 s (8 atoms, 576 k-points) to 21 s (16 atoms, 120 k-points, spin-polarised, light settings) on 16 vCPUs (AMD EPYC), summing to 78 s.", "Our DFT code, r²SCAN relaxation (8 atoms, 288 k-points, 6 steps): 16 s on 16 vCPUs (AMD EPYC).", "Our DFT code, r²SCAN single point with band energies (8 atoms, 375 k-points, bands at 418 k-points): 15 s on 16 vCPUs (AMD EPYC).", "Our DFT code, r²SCAN single point with density of states (8 atoms, 189 k-points, 1,512-point k-mesh for the density of states): 15 s on 16 vCPUs (AMD EPYC).", "Our DFT code, r²SCAN+SOC single point with density of states (8 atoms, 189 k-points, 1,512-point k-mesh for the density of states): 46 s on 16 vCPUs (AMD EPYC).", "Together these used 55 vCPU-minutes."]}}